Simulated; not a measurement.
{"formula": "Pu2AsI2", "space_group": "P-3m1", "property": "band gap", "method": {"name": "HSE06, without phonons or spin–orbit coupling", "program": "dft", "known_error": "In our tests HSE06 left no gap in two magnets that are measured to have one of about 1 eV or more."}, "notes": ["The calculation keeps the crystal's symmetry, so it could miss a gap that needs orbitals or charges to order, or atoms to pair.", "The remaining notes are on the crystal's structure and ground state.", "A partly filled 5f shell has several states in r²SCAN, and a calculation can end in one that is up to 0.1 eV per atom above the lowest, with another gap and another ranking of the magnetic orders. In our tests, r²SCAN's volumes for metals with moments on plutonium ran from 6% too small to 10% too large.", "The ground state's moments on plutonium are the spins alone, without the orbital moments that spin–orbit coupling brings. The real moments on plutonium, and their order, may be quite different, and in many such metals they vanish.", "DFT can miss strong correlation in the 5f bands of plutonium, so the real states at the Fermi level may be quite different.", "Without a U, r²SCAN+rVV10 can turn an insulating oxide or halide with moments into a metal.", "r²SCAN+rVV10 can give a metal moments that are too large, or that the real one lacks, and can choose the wrong order."], "caution": "Some of these results are doubtful; see the notes after them.", "structure": {"cell": {"a": 4.224, "c": 10.812}, "sites": [["Pu", "2d", "1/3", "2/3", 0.1507], ["As", "1a", 0, 0, 0], ["I", "2d", "1/3", "2/3", 0.6595]], "relaxed_in": "r²SCAN+rVV10", "starting_structure": "a calculated one from the Alexandria database"}, "values": {"band_gap_eV": 0.0}, "ground_state": {"method": "r²SCAN+rVV10", "program": "dft", "energy_above_hull_meV_per_atom": 0, "band_gap_eV": 0.0, "band_gap_with_spin_orbit_eV": 0.0, "magnetic_order": "ferromagnetic", "kind_of_order_is_decided_in_this_method": false}, "notes_on_the_results": {"notes": ["Neither spin has a gap at the Fermi level in HSE06.", "HSE06's state is the lower of two that were found with the d or f orbitals filled differently, by 13 meV per atom.", "The remaining notes are on the crystal's structure and ground state.", "The magnetic order is undecided, since the lowest states are too close to rank with confidence.", "Spin–orbit coupling takes the ground state's density of states at the Fermi level from 1.31 to 0.74 per eV per atom. So large a change may come from a sharp peak, and is then unreliable."]}, "run_times": {"this_property": ["HSE06 single point with band energies, 3 runs (5 atoms, 98 k-points, bands at 14 k-points, spin-polarised): 9.2 to 18 min each on 16 vCPUs, summing to 43 min.", "PBEsol+U single point, with its SCF unconverged (5 atoms, 24 k-points, spin-polarised): 52 s on 4 vCPUs (Intel Xeon Platinum 8488C).", "PBEsol+U single point, 3 runs (5 atoms, 24 k-points, spin-polarised): 19 s to 4.6 min each on 4 vCPUs, summing to 5.7 min.", "PBEsol+U search for the lowest filling of the orbitals (5 atoms, 24 k-points, spin-polarised, light settings): 2.4 min on 4 vCPUs (Intel Xeon 6975P-C).", "HSE06 single point with band energies, with its SCF unconverged, 2 runs (5 atoms, 98 k-points, bands at 14 k-points, spin-polarised): 70 s to 1.9 min each on 16 vCPUs (AMD EPYC).", "Together these used 13 vCPU-hours."]}}